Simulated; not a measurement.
{"material": "amorphous SiO₂/largely crystalline HfO₂ with an oxide layer of 50% Po and 50% Zr", "family": "dipole layers between amorphous silica and largely crystalline hafnia", "design": {"dopant": "Zr", "codopant": "Po", "share": 50}, "added_cations_1e14_per_cm2": {"Po": 3.63, "Zr": 3.63}, "method": "Learned potentials made this structure. NEP89 quenched the two films, and PET-MAD relaxed them, and then, with every mass set to 25 u, melted the middle of the stack at 5000 K, held it at 3200 K for 4.5 ps, cooled it to 1400 K in 9 ps and then to 100 K, and relaxed it. r²SCAN at 500 eV (PAW, Γ point, dipole correction) then relaxed it for up to 12 steps, towards 0.12 eV/Å. Atoms tagged 0 stayed where the potentials put them, and those tagged 2 moved as one body. The undoped stacks' and crystalline oxides' values were calculated beforehand in the DFT code, with the same PAW files. A threshold shift is the vacuum step of a blank, which is the same stack with a layer of HfO₂, less this stack's.", "check_against_measurements": "This method missed its check: for six elements, differences between mean shifts were 0.32 V off, where 0.25 was allowed and predicting no change gives 0.44. That supports a large change's direction, and not its size. The other quantities are unchecked. No measured shift was compared for Po. No measured shift was compared for Zr.", "limits": "There is no silicon channel, gate metal or fixed charge, and the layer was put at the interface by hand. The potentials have no explicit long-range electrostatics. PET-MAD's energies favour large dipoles more than r²SCAN's do, so it probably exaggerates differences between layers. The slab's free faces can set its gap. The melt's height is fixed by an assumed volume for each oxide, which the added thickness mostly repeats.", "note": "This is one small glass. Its step scatters from glass to glass by 0.6 to 1.2 V, depending on the layer, so only the mean of many is a prediction. A state's shares are as the DFT code divides it among the atoms, and another division would give other shares.", "zero_of_the_shifts": "The blank only adds HfO₂ to HfO₂, which should shift nothing, yet its vacuum step lies 0.26 ± 0.05 V from that of the stack with no layer, for an unknown cause. So the zero of these shifts is unsure by about that much, and those from the blank were mostly more negative than the measured ones.", "threshold_shift_of_all_cells_V": {"mean": -0.656, "standard_error": 0.065, "cells": 125, "mean_from_the_stack_with_no_layer": -0.385}, "r2SCAN": {"vacuum_step_hafnia_less_silica_eV": -1.355, "slab_gap_eV": 3.459, "highest_filled_state_shares": {"O": 0.96, "Si": 0.0, "Hf": 0.04, "Po": 0.0, "Zr": 0.0}, "lowest_empty_state_shares": {"O": 0.47, "Si": 0.01, "Hf": 0.08, "Po": 0.39, "Zr": 0.04}, "threshold_shift_V": 0.607, "largest_force_left_eV_per_angstrom": 0.144, "dopants": {"Po": {"effective_coordination_number": 3.83, "oxygen_bond_angstrom": 2.071, "share_of_its_oxygens_on_Si": 0.2, "share_of_its_oxygens_on_Hf": 0.6}, "Zr": {"effective_coordination_number": 5.78, "oxygen_bond_angstrom": 2.109, "share_of_its_oxygens_on_Si": 0.32, "share_of_its_oxygens_on_Hf": 0.5}}, "Si_O_Si_bridges": 43, "oxygens_on_one_Si": 10, "O_O_bonds": 0}, "structure_from_the_learned_potentials": {"cell_angstrom": [10.5, 10.5, 29.0], "elements": "O Si Si O Si Si O O O O O O O O Si Si O Si O O Si O Si O O O O O O O O O Si Si Si Si O Si O O O O O O O O O Si Si Si O O Si O Si Si Si O O Si O Si O O O O O O O O Si O O O O Hf O Hf Hf O O Hf O O Hf O O O O O O O O O Hf O O O O Hf Hf O Hf Hf Hf O O Hf O Hf O O Hf Hf Hf O Hf O Hf Hf O Hf O O O O O O O O O O O O Hf O O Hf O O Hf Hf O O Po O Po O Po Zr O O O Zr Zr O O O O Zr O O Po O O O O O", "tags": "001111010100100111101010100001111000001110011111100001000101111000001001212112212111211222221112121212211222212222211212111111122121111222211212111111111111111111111111", "positions_angstrom": [[3.792, 8.636, 7.522], [7.759, 6.128, 5.789], [9.646, 3.051, 9.217], [8.868, 10.173, 11.615], [10.482, 8.723, 8.8], [2.027, 9.522, 10.922], [2.529, 9.743, 5.593], [4.452, 4.958, 9.721], [0.84, 8.974, 7.396], [9.668, 7.307, 8.909], [9.82, 1.981, 7.925], [0.315, 0.647, 5.905], [1.163, 8.639, 9.898], [5.934, 2.507, 5.499], [5.158, 8.145, 8.263], [2.857, 5.817, 12.798], [4.194, 6.398, 12.012], [3.099, 1.326, 8.977], [4.489, 3.441, 11.89], [5.305, 6.587, 7.881], [1.741, 3.556, 10.8], [7.894, 6.068, 7.4], [10.027, 10.127, 12.778], [7.062, 10.428, 5.453], [6.064, 2.835, 9.833], [6.581, 5.103, 5.341], [7.075, 1.338, 7.651], [5.059, 8.904, 5.216], [7.426, 7.683, 5.38], [4.967, 8.141, 9.815], [1.013, 9.878, 12.131], [6.935, 0.404, 9.9], [5.422, 4.047, 10.703], [0.003, 4.905, 5.928], [1.467, 10.311, 6.678], [2.9, 5.617, 5.722], [6.392, 8.9, 7.521], [5.436, 4.038, 5.806], [0.581, 10.315, 16.077], [9.418, 9.934, 9.102], [9.082, 1.926, 10.298], [0.161, 3.307, 5.775], [8.515, 2.015, 5.602], [3.233, 8.674, 11.593], [7.602, 5.764, 13.769], [0.534, 3.675, 9.738], [2.817, 2.736, 9.778], [7.914, 5.468, 12.158], [6.123, 1.494, 8.944], [7.073, 1.446, 6.032], [10.377, 5.223, 7.527], [4.625, 1.343, 8.23], [3.629, 8.592, 5.886], [8.733, 4.441, 9.15], [6.535, 8.962, 5.882], [9.963, 1.967, 6.305], [4.356, 5.309, 8.146], [2.117, 5.013, 11.53], [9.2, 5.596, 5.207], [4.589, 7.794, 11.32], [2.824, 0.224, 10.163], [8.553, 0.345, 10.174], [1.25, 2.69, 12.076], [1.372, 5.433, 5.254], [4.016, 4.548, 5.135], [2.956, 5.472, 7.348], [5.168, 4.098, 7.422], [2.117, 0.875, 7.752], [9.196, 4.526, 11.977], [3.246, 7.139, 5.314], [9.157, 5.873, 8.38], [6.614, 4.917, 11.33], [4.336, 7.47, 23.865], [3.703, 6.491, 16.165], [0.839, 10.284, 23.82], [6.207, 8.358, 19.455], [4.346, 8.59, 20.211], [0.838, 3.664, 22.33], [4.339, 8.916, 22.343], [7.979, 8.946, 20.266], [6.09, 5.079, 21.848], [2.668, 4.398, 19.267], [5.432, 8.487, 17.589], [2.638, 8.802, 17.706], [4.337, 3.664, 22.332], [5.863, 8.476, 12.056], [0.749, 9.02, 20.137], [6.09, 10.329, 21.858], [0.837, 5.03, 23.805], [7.836, 10.284, 23.819], [7.84, 5.031, 23.805], [2.588, 5.078, 21.849], [5.724, 0.72, 16.467], [6.621, 6.452, 19.173], [5.314, 1.402, 20.009], [7.835, 2.226, 23.861], [0.926, 3.63, 20.135], [7.835, 7.471, 23.864], [6.186, 10.455, 18.934], [6.087, 6.326, 23.435], [6.104, 4.587, 19.595], [4.336, 2.224, 23.863], [0.838, 8.918, 22.345], [9.421, 9.143, 15.964], [7.408, 1.013, 17.594], [2.588, 2.55, 22.048], [9.588, 7.803, 22.053], [7.838, 8.917, 22.344], [9.586, 10.33, 21.863], [4.146, 4.558, 16.376], [6.087, 7.803, 22.052], [2.587, 10.33, 21.861], [9.587, 6.325, 23.435], [9.586, 1.083, 23.444], [2.587, 6.326, 23.435], [8.283, 0.482, 15.822], [9.628, 3.043, 19.456], [0.838, 2.226, 23.86], [5.934, 7.19, 16.183], [6.087, 1.079, 23.442], [7.495, 2.808, 16.255], [9.559, 10.104, 19.629], [5.504, 7.67, 14.348], [4.378, 3.47, 20.296], [2.213, 6.287, 19.259], [8.758, 9.656, 17.876], [8.485, 1.329, 19.488], [9.587, 2.551, 22.05], [4.342, 10.282, 23.817], [7.924, 3.885, 20.218], [4.339, 5.03, 23.805], [2.884, 1.293, 16.488], [0.267, 1.316, 18.565], [3.723, 0.851, 19.096], [2.461, 8.164, 19.521], [9.588, 5.078, 21.848], [6.086, 2.551, 22.049], [7.836, 3.665, 22.331], [2.588, 7.804, 22.053], [4.524, 4.896, 18.337], [2.259, 7.796, 15.643], [2.588, 1.081, 23.443], [6.127, 5.246, 16.34], [0.838, 7.47, 23.864], [3.611, 2.668, 13.548], [2.208, 7.004, 13.728], [4.734, 9.584, 13.642], [9.508, 3.885, 17.725], [0.928, 1.705, 16.623], [4.098, 10.373, 17.335], [5.115, 1.211, 13.337], [3.564, 9.371, 15.442], [9.99, 3.727, 14.836], [9.78, 2.915, 13.008], [7.522, 7.914, 13.44], [0.36, 7.72, 16.12], [8.148, 7.031, 11.751], [6.224, 2.575, 18.716], [7.819, 7.78, 15.672], [6.796, 1.518, 14.645], [2.426, 3.883, 17.364], [7.835, 2.493, 13.358], [8.493, 4.544, 15.979], [3.223, 4.72, 13.994], [6.705, 9.936, 14.048], [10.151, 1.001, 13.554], [4.905, 3.07, 15.09], [9.42, 8.974, 13.798]]}, "structure_after_r2SCAN": {"cell_angstrom": [10.5, 10.5, 29.0], "elements": "O Si Si O Si Si O O O O O O O O Si Si O Si O O Si O Si O O O O O O O O O Si Si Si Si O Si O O O O O O O O O Si Si Si O O Si O Si Si Si O O Si O Si O O O O O O O O Si O O O O Hf O Hf Hf O O Hf O O Hf O O O O O O O O O Hf O O O O Hf Hf O Hf Hf Hf O O Hf O Hf O O Hf Hf Hf O Hf O Hf Hf O Hf O O O O O O O O O O O O Hf O O Hf O O Hf Hf O O Po O Po O Po Zr O O O Zr Zr O O O O Zr O O Po O O O O O", "tags": "001111010100100111101010100001111000001110011111100001000101111000001001212112212111211222221112121212211222212222211212111111122121111222211212111111111111111111111111", "positions_angstrom": [[3.792, 8.636, 7.522], [7.759, 6.128, 5.789], [9.656, 3.048, 9.212], [8.907, 10.17, 11.619], [10.501, 8.711, 8.799], [2.068, 9.484, 10.907], [2.529, 9.743, 5.593], [4.467, 4.943, 9.72], [0.84, 8.974, 7.396], [9.675, 7.307, 8.906], [9.82, 1.981, 7.925], [0.315, 0.647, 5.905], [1.195, 8.605, 9.888], [5.934, 2.507, 5.499], [5.158, 8.145, 8.263], [2.885, 5.758, 12.814], [4.208, 6.342, 12.006], [3.11, 1.305, 8.968], [4.56, 3.395, 11.871], [5.305, 6.587, 7.881], [1.765, 3.513, 10.787], [7.894, 6.068, 7.4], [10.077, 10.081, 12.768], [7.062, 10.428, 5.453], [6.104, 2.824, 9.808], [6.581, 5.103, 5.341], [7.075, 1.338, 7.651], [5.059, 8.904, 5.216], [7.426, 7.683, 5.38], [4.949, 8.133, 9.81], [1.061, 9.85, 12.115], [6.954, 0.387, 9.901], [5.461, 4.031, 10.678], [0.003, 4.905, 5.928], [1.467, 10.311, 6.678], [2.9, 5.617, 5.722], [6.392, 8.9, 7.521], [5.436, 4.038, 5.806], [0.752, 10.088, 15.965], [9.45, 9.931, 9.112], [9.107, 1.912, 10.298], [0.161, 3.307, 5.775], [8.515, 2.015, 5.602], [3.27, 8.64, 11.599], [7.7, 5.676, 13.711], [0.555, 3.647, 9.731], [2.841, 2.711, 9.767], [7.992, 5.404, 12.097], [6.131, 1.476, 8.939], [7.073, 1.446, 6.032], [10.377, 5.223, 7.527], [4.625, 1.343, 8.23], [3.629, 8.592, 5.886], [8.748, 4.439, 9.154], [6.535, 8.962, 5.882], [9.963, 1.967, 6.305], [4.356, 5.309, 8.146], [2.139, 4.955, 11.547], [9.2, 5.596, 5.207], [4.612, 7.731, 11.309], [2.858, 0.193, 10.155], [8.575, 0.335, 10.174], [1.294, 2.612, 12.042], [1.372, 5.433, 5.254], [4.016, 4.548, 5.135], [2.956, 5.472, 7.348], [5.168, 4.098, 7.422], [2.117, 0.875, 7.752], [9.266, 4.461, 11.895], [3.246, 7.139, 5.314], [9.157, 5.873, 8.38], [6.659, 4.902, 11.295], [4.466, 7.421, 23.743], [3.812, 6.453, 16.112], [0.969, 10.235, 23.698], [6.337, 8.309, 19.356], [4.472, 8.514, 20.094], [0.968, 3.615, 22.208], [4.469, 8.867, 22.221], [8.105, 8.891, 20.159], [6.22, 5.03, 21.727], [2.784, 4.331, 19.166], [5.55, 8.46, 17.496], [2.757, 8.735, 17.65], [4.468, 3.614, 22.211], [5.918, 8.353, 12.027], [0.873, 8.953, 20.032], [6.22, 10.28, 21.737], [0.968, 4.981, 23.684], [7.966, 10.234, 23.698], [7.97, 4.982, 23.684], [2.718, 5.029, 21.728], [5.833, 0.654, 16.364], [6.739, 6.414, 18.978], [5.458, 1.367, 19.907], [7.966, 2.177, 23.739], [1.047, 3.556, 20.02], [7.966, 7.422, 23.742], [6.322, 10.403, 18.842], [6.217, 6.277, 23.314], [6.234, 4.539, 19.449], [4.466, 2.175, 23.742], [0.968, 8.868, 22.224], [9.517, 8.985, 15.918], [7.528, 0.942, 17.487], [2.719, 2.5, 21.926], [9.718, 7.754, 21.932], [7.968, 8.868, 22.222], [9.717, 10.281, 21.742], [4.212, 4.499, 16.284], [6.217, 7.754, 21.931], [2.717, 10.281, 21.739], [9.717, 6.275, 23.314], [9.716, 1.033, 23.323], [2.718, 6.276, 23.314], [8.408, 0.373, 15.743], [9.743, 2.981, 19.352], [0.968, 2.177, 23.738], [6.033, 7.082, 16.168], [6.217, 1.029, 23.32], [7.619, 2.707, 16.099], [9.693, 10.036, 19.533], [5.626, 7.579, 14.335], [4.518, 3.411, 20.174], [2.29, 6.215, 19.148], [8.893, 9.552, 17.793], [8.619, 1.263, 19.367], [9.717, 2.502, 21.928], [4.472, 10.233, 23.695], [8.046, 3.839, 20.1], [4.469, 4.98, 23.684], [2.968, 1.194, 16.386], [0.411, 1.212, 18.43], [3.87, 0.82, 19.0], [2.578, 8.072, 19.462], [9.719, 5.029, 21.726], [6.216, 2.501, 21.927], [7.967, 3.616, 22.209], [2.718, 7.755, 21.931], [4.613, 4.878, 18.251], [2.331, 7.759, 15.659], [2.718, 1.032, 23.321], [6.245, 5.126, 16.297], [0.968, 7.421, 23.742], [3.706, 2.6, 13.499], [2.263, 6.957, 13.734], [4.837, 9.476, 13.615], [9.57, 3.783, 17.611], [1.01, 1.495, 16.484], [4.225, 10.302, 17.266], [5.154, 1.102, 13.298], [3.688, 9.3, 15.381], [10.043, 3.662, 14.729], [9.826, 2.836, 12.925], [7.601, 7.822, 13.395], [0.426, 7.538, 16.11], [8.24, 6.969, 11.701], [6.362, 2.528, 18.589], [7.925, 7.64, 15.631], [6.897, 1.41, 14.538], [2.538, 3.809, 17.27], [7.88, 2.411, 13.227], [8.561, 4.465, 15.89], [3.267, 4.646, 13.989], [6.811, 9.84, 13.977], [10.216, 0.938, 13.58], [4.995, 3.024, 14.999], [9.497, 8.884, 13.748]]}, "run_times": ["melt and quench of 2 cells with the learned potential PET-MAD, 64 runs (168 atoms): 2,238 to 5,325 s each on 4 vCPUs (AMD EPYC, Intel Xeon).", "r²SCAN relaxation, 127 runs (168 atoms): 553 to 5,381 s each on 16 vCPUs (AMD EPYC, Intel Xeon).", "HSE06 single point, 4 runs (168 atoms): 785 to 1,457 s each on 16 vCPUs (AMD EPYC, Intel Xeon)."]}